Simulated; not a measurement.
{"material": "amorphous HfO₂ on InP", "family": "amorphous insulators on silicon, germanium and other cubic channels", "design": {"channel": "InP", "host": "Hf", "guest": null, "share": 0.5, "nitrogen": 0}, "what": "one periodic stack of amorphous HfO₂ and InP(001), with two interfaces", "formula": "Hf46In48O104P40", "method": "A stack is periodic, with two abrupt interfaces on InP(001), and has no native oxide, interlayer, hydrogen or fixed charge. Both of the channel's faces end in In. The insulator has just enough extra anions to take the electrons of the faces' cut bonds. The insulator was melted and quenched between the faces by the learned potential PET-MAD, with every mass set to 25 u, under restraints that keep the channel whole, its back bonds free of anions, the anions apart and the film unpolarised. Then r²SCAN relaxed it for up to about eight steps at one k-point, with the channel's inner planes held, and lined up the two sides by the potentials at their atoms. The insulator's edges are medians over 6 cells of the glass alone, which PET-MAD quenched and r²SCAN relaxed. They are from PBE0 with 1/ε∞ of exact exchange, in one snapshot of PET-MAD's zero-point and 300 K vibrations. The channel's edges are HSE06's at r²SCAN's lattice, with the valence edge raised as spin–orbit coupling raises r²SCAN's. The code is our DFT code, but for the channel's lattice and spin–orbit shift and the glass's ε∞, which are VASP's.", "check_against_measurements": {"summary": "This method failed its check, against internal photoemission from one group on 12 channels and photoemission from seven groups on silicon. Between channels, a change in the insulator's conduction edge over the channel's valence edge was 0.68 eV off (root mean square), where 0.5 was allowed and predicting no change gives 0.70. A change of insulator was 0.69 eV off for electrons, against 0.64, and 0.87 for holes, against 0.92. Without silica, both were about twice as far off as predicting no change. Against internal photoemission, the conduction edges of insulators other than silica lay 0.5 eV too low on silicon, on average, and 0.5 eV too high on germanium. Barriers for holes were 0.7 eV too high on average, and Al₂O₃'s and HfO₂'s on silicon 0.9 to 2.3 eV too high. Nine of the alloy channels weren't compared, SiGe among them. The channel's gap, which the barrier for electrons subtracts, is unchecked, as are the density, the permittivity and the bonds.", "properties": {}}, "caveats": ["The potential feels no long-range field, and it sets where the ions near the interface end up, and so the interface's dipole. Melting eight pairs again in r²SCAN moved their mean barriers by up to 0.7 eV, and the standard errors leave that out.", "A stack has a gap if r²SCAN gives it over 0.3 eV at its one k-point. The others are averaged in, and the mean is unsound if they are the majority.", "By our own rule, a cell is partly crystallised if its cations' strongest Bragg peak is over half a perfect crystal's. Glassy ones have 0.15 to 0.4 of it, and some lie between.", "The hybrid's gaps of these glasses can miss those of real films by about 2 eV either way. Silica's is 9.9 eV against a measured 8.9 (Afanas'ev and Stesmans, 2000)."], "this_stack": {"electron_barrier_ev": 2.578, "hole_barrier_ev": 2.326, "r2scan_gap_at_one_k_point_ev": 1.684}, "mean_of_all_stacks": {"electron_barrier_ev": 2.655, "hole_barrier_ev": 2.249, "percent_with_a_gap": 100.0}, "partly_crystallised": false, "strongest_bragg_peak_of_the_cations": 0.196, "mean_atom_of_the_channel_faces": {"bonds_to_insulator_anions": 2.375, "bonds_to_insulator_cations": 0.125, "bonds_along_the_face": 0.0, "share_with_under_four_bonds": 0.0}, "largest_force_left_ev_angstrom": 0.069, "quench_ps": 13.8, "structure_from_learned_potential": {"lattice_angstrom": [[11.81, 0.0, 0.0], [0.0, 11.81, 0.0], [0.0, 0.0, 31.122]], "sites_fractional": [["In", 0.0284, 0.0011, 0.4817], ["In", 0.2335, 0.2333, 0.4839], ["In", 0.9634, 0.5281, 0.4907], ["In", 0.2517, 0.7175, 0.4842], ["In", 0.4526, 0.9742, 0.4608], ["In", 0.7528, 0.257, 0.4688], ["In", 0.5268, 0.5302, 0.4605], ["In", 0.735, 0.7784, 0.4863], ["P", 0.1094, 0.3815, 0.4409], ["P", 0.354, 0.1327, 0.4239], ["P", 0.1355, 0.8658, 0.4314], ["P", 0.3681, 0.6253, 0.4243], ["P", 0.6298, 0.3735, 0.4179], ["P", 0.8847, 0.1168, 0.4332], ["P", 0.6197, 0.8774, 0.4269], ["P", 0.8651, 0.6475, 0.4326], ["In", 0.0022, 0.2532, 0.3841], ["In", 0.2408, 0.9933, 0.3788], ["In", 0.0023, 0.7539, 0.3825], ["In", 0.2393, 0.4887, 0.3826], ["In", 0.4947, 0.2467, 0.3779], ["In", 0.7534, 0.0021, 0.381], ["In", 0.4987, 0.7496, 0.3779], ["In", 0.7595, 0.5101, 0.3794], ["P", 0.125, 0.125, 0.332], ["P", 0.375, 0.375, 0.332], ["P", 0.125, 0.625, 0.332], ["P", 0.375, 0.875, 0.332], ["P", 0.625, 0.125, 0.332], ["P", 0.875, 0.375, 0.332], ["P", 0.625, 0.625, 0.332], ["P", 0.875, 0.875, 0.332], ["In", 0.0, 0.0, 0.2846], ["In", 0.25, 0.25, 0.2846], ["In", 0.0, 0.5, 0.2846], ["In", 0.25, 0.75, 0.2846], ["In", 0.5, 0.0, 0.2846], ["In", 0.75, 0.25, 0.2846], ["In", 0.5, 0.5, 0.2846], ["In", 0.75, 0.75, 0.2846], ["P", 0.125, 0.375, 0.2372], ["P", 0.375, 0.125, 0.2372], ["P", 0.125, 0.875, 0.2372], ["P", 0.375, 0.625, 0.2372], ["P", 0.625, 0.375, 0.2372], ["P", 0.875, 0.125, 0.2372], ["P", 0.625, 0.875, 0.2372], ["P", 0.875, 0.625, 0.2372], ["In", 0.0, 0.25, 0.1897], ["In", 0.25, 0.0, 0.1897], ["In", 0.0, 0.75, 0.1897], ["In", 0.25, 0.5, 0.1897], ["In", 0.5, 0.25, 0.1897], ["In", 0.75, 0.0, 0.1897], ["In", 0.5, 0.75, 0.1897], ["In", 0.75, 0.5, 0.1897], ["P", 0.125, 0.125, 0.1423], ["P", 0.375, 0.375, 0.1423], ["P", 0.125, 0.625, 0.1423], ["P", 0.375, 0.875, 0.1423], ["P", 0.625, 0.125, 0.1423], ["P", 0.875, 0.375, 0.1423], ["P", 0.625, 0.625, 0.1423], ["P", 0.875, 0.875, 0.1423], ["In", 0.0132, 0.9879, 0.0963], ["In", 0.2532, 0.2466, 0.094], ["In", 0.0044, 0.4913, 0.0937], ["In", 0.2618, 0.7402, 0.0945], ["In", 0.5057, 0.9917, 0.0956], ["In", 0.7584, 0.2442, 0.0948], ["In", 0.5114, 0.4911, 0.0947], ["In", 0.757, 0.7409, 0.0933], ["P", 0.1262, 0.361, 0.0429], ["P", 0.3834, 0.119, 0.0472], ["P", 0.1356, 0.8645, 0.0461], ["P", 0.3957, 0.6218, 0.0475], ["P", 0.635, 0.3646, 0.0455], ["P", 0.8957, 0.1181, 0.0514], ["P", 0.6239, 0.8634, 0.0477], ["P", 0.8751, 0.6072, 0.0458], ["In", 0.0092, 0.223, 0.9937], ["In", 0.2668, 0.9864, 0.001], ["In", 0.0234, 0.7183, 0.0045], ["In", 0.2663, 0.4907, 0.0074], ["In", 0.5417, 0.2018, 0.0031], ["In", 0.7736, 0.981, 0.0111], ["In", 0.5083, 0.7501, 0.991], ["In", 0.7544, 0.4806, 0.9896], ["O", 0.3846, 0.8844, 0.7039], ["Hf", 0.1734, 0.7046, 0.8087], ["O", 0.8095, 0.6531, 0.6764], ["Hf", 0.1232, 0.2065, 0.8017], ["O", 0.042, 0.1518, 0.8611], ["Hf", 0.9123, 0.4237, 0.6806], ["O", 0.6391, 0.1754, 0.5123], ["O", 0.3259, 0.5474, 0.8665], ["O", 0.3698, 0.7578, 0.8492], ["O", 0.3214, 0.6354, 0.5378], ["O", 0.3555, 0.2811, 0.5259], ["O", 0.5144, 0.9575, 0.8877], ["O", 0.7764, 0.1651, 0.789], ["Hf", 0.846, 0.6126, 0.6109], ["O", 0.2664, 0.664, 0.689], ["Hf", 0.5558, 0.4543, 0.7527], ["O", 0.7338, 0.9124, 0.5344], ["Hf", 0.5152, 0.2751, 0.5386], ["O", 0.7389, 0.2774, 0.865], ["Hf", 0.0407, 0.8208, 0.8947], ["O", 0.4912, 0.7106, 0.6805], ["Hf", 0.319, 0.6346, 0.5982], ["Hf", 0.1226, 0.5973, 0.6667], ["Hf", 0.3714, 0.7222, 0.7301], ["Hf", 0.0629, 0.7703, 0.5614], ["O", 0.6331, 0.612, 0.9672], ["O", 0.8588, 0.8465, 0.8964], ["Hf", 0.0235, 0.9225, 0.6741], ["Hf", 0.6067, 0.4393, 0.6345], ["Hf", 0.3792, 0.8481, 0.9053], ["Hf", 0.2406, 0.6232, 0.919], ["O", 0.7222, 0.7833, 0.8322], ["O", 0.6529, 0.8456, 0.666], ["O", 0.1431, 0.1062, 0.5183], ["O", 0.3547, 0.4703, 0.9465], ["O", 0.551, 0.4278, 0.512], ["O", 0.9907, 0.5493, 0.7188], ["Hf", 0.1625, 0.2061, 0.686], ["O", 0.2693, 0.2725, 0.644], ["O", 0.9076, 0.4907, 0.8482], ["O", 0.7763, 0.4178, 0.6463], ["Hf", 0.3648, 0.9189, 0.5585], ["Hf", 0.8689, 0.9452, 0.5831], ["O", 0.4466, 0.5228, 0.6253], ["O", 0.0482, 0.7527, 0.7717], ["O", 0.5287, 0.1815, 0.9357], ["O", 0.6727, 0.9951, 0.7379], ["O", 0.1931, 0.0508, 0.7968], ["O", 0.2294, 0.3393, 0.8244], ["O", 0.0613, 0.9642, 0.923], ["Hf", 0.73, 0.2247, 0.9297], ["O", 0.5243, 0.919, 0.5884], ["O", 0.7796, 0.1595, 0.6955], ["O", 0.3061, 0.6107, 0.7798], ["O", 0.7685, 0.0735, 0.8912], ["O", 0.8972, 0.7617, 0.5906], ["O", 0.865, 0.9506, 0.6543], ["O", 0.3058, 0.1082, 0.6962], ["Hf", 0.7113, 0.0209, 0.6705], ["O", 0.3948, 0.8883, 0.971], ["Hf", 0.4414, 0.1162, 0.8897], ["Hf", 0.7643, 0.9023, 0.78], ["O", 0.4003, 0.4404, 0.725], ["O", 0.6714, 0.477, 0.8064], ["O", 0.9703, 0.2968, 0.8016], ["O", 0.4187, 0.6808, 0.9333], ["O", 0.8108, 0.3979, 0.5014], ["O", 0.8885, 0.2322, 0.9454], ["O", 0.2146, 0.7924, 0.9188], ["O", 0.5188, 0.164, 0.5887], ["O", 0.6507, 0.6242, 0.5004], ["Hf", 0.1547, 0.0926, 0.9072], ["Hf", 0.5904, 0.341, 0.8382], ["Hf", 0.6528, 0.6909, 0.699], ["O", 0.805, 0.614, 0.8982], ["Hf", 0.8643, 0.1468, 0.843], ["O", 0.6799, 0.5769, 0.5984], ["O", 0.6314, 0.3636, 0.5785], ["O", 0.9615, 0.0799, 0.5731], ["O", 0.5214, 0.6437, 0.7638], ["Hf", 0.3403, 0.4231, 0.6626], ["O", 0.3684, 0.8504, 0.4981], ["O", 0.1072, 0.6557, 0.8703], ["O", 0.8921, 0.9799, 0.8182], ["O", 0.1941, 0.4529, 0.7035], ["O", 0.5278, 0.1782, 0.8399], ["O", 0.6541, 0.8302, 0.932], ["O", 0.2998, 0.0033, 0.899], ["Hf", 0.4142, 0.1538, 0.6396], ["Hf", 0.9146, 0.7085, 0.7298], ["O", 0.5763, 0.5912, 0.8694], ["O", 0.3065, 0.0523, 0.5993], ["O", 0.9071, 0.466, 0.9555], ["O", 0.1674, 0.6154, 0.9779], ["O", 0.0866, 0.662, 0.5118], ["O", 0.1903, 0.8916, 0.553], ["O", 0.7418, 0.7582, 0.746], ["Hf", 0.9567, 0.4696, 0.7861], ["O", 0.4629, 0.0344, 0.5235], ["Hf", 0.3012, 0.9902, 0.7453], ["O", 0.8675, 0.5582, 0.5496], ["O", 0.439, 0.0535, 0.7721], ["O", 0.1173, 0.5248, 0.7911], ["Hf", 0.9769, 0.5324, 0.9057], ["O", 0.1953, 0.2695, 0.748], ["O", 0.367, 0.7975, 0.6092], ["O", 0.9804, 0.694, 0.9381], ["O", 0.6951, 0.1245, 0.9828], ["O", 0.0463, 0.903, 0.61], ["O", 0.4866, 0.3146, 0.655], ["O", 0.5844, 0.2893, 0.7714], ["O", 0.0294, 0.7509, 0.6815], ["O", 0.2922, 0.215, 0.8962], ["Hf", 0.4454, 0.6178, 0.8259], ["O", 0.727, 0.0433, 0.6042], ["Hf", 0.59, 0.1105, 0.7795], ["Hf", 0.0465, 0.9415, 0.7817], ["O", 0.4776, 0.3782, 0.8856], ["Hf", 0.8798, 0.2167, 0.7405], ["O", 0.9633, 0.8878, 0.5272], ["O", 0.448, 0.4466, 0.8057], ["O", 0.1506, 0.6894, 0.6081], ["O", 0.8481, 0.3878, 0.7406], ["O", 0.8622, 0.6155, 0.7849], ["Hf", 0.6941, 0.918, 0.8781], ["O", 0.228, 0.5032, 0.6252], ["O", 0.9124, 0.8937, 0.7384], ["O", 0.8606, 0.835, 0.9906], ["Hf", 0.4864, 0.8678, 0.6508], ["O", 0.1049, 0.8609, 0.8371], ["Hf", 0.2895, 0.3839, 0.8837], ["Hf", 0.7543, 0.6086, 0.8372], ["O", 0.9821, 0.5253, 0.6344], ["O", 0.5294, 0.0414, 0.6639], ["Hf", 0.5244, 0.5169, 0.9253], ["O", 0.1447, 0.4584, 0.9081], ["O", 0.1314, 0.9538, 0.7237], ["O", 0.6214, 0.5165, 0.6976], ["O", 0.653, 0.3888, 0.9421], ["O", 0.1551, 0.1306, 0.9697], ["O", 0.2759, 0.8231, 0.7717], ["O", 0.0058, 0.1135, 0.7622], ["Hf", 0.7955, 0.744, 0.9417], ["Hf", 0.1253, 0.0415, 0.5829], ["O", 0.0991, 0.0804, 0.6499], ["Hf", 0.7025, 0.4908, 0.5382], ["O", 0.6544, 0.9889, 0.8194], ["Hf", 0.257, 0.4375, 0.7658], ["Hf", 0.6174, 0.0329, 0.5547], ["O", 0.9982, 0.279, 0.6907]]}, "structure_after_r2scan": {"lattice_angstrom": [[11.81, 0.0, 0.0], [0.0, 11.81, 0.0], [0.0, 0.0, 31.122]], "sites_fractional": [["In", 0.0183, 0.0041, 0.4826], ["In", 0.2253, 0.2357, 0.4831], ["In", 0.9544, 0.5294, 0.4912], ["In", 0.2423, 0.7219, 0.4837], ["In", 0.4459, 0.9758, 0.4608], ["In", 0.7459, 0.26, 0.4689], ["In", 0.5258, 0.5323, 0.4573], ["In", 0.7326, 0.7816, 0.486], ["P", 0.1044, 0.3844, 0.4403], ["P", 0.35, 0.1357, 0.4237], ["P", 0.1298, 0.8698, 0.4321], ["P", 0.3628, 0.6281, 0.4244], ["P", 0.6284, 0.3755, 0.416], ["P", 0.8793, 0.1198, 0.4332], ["P", 0.6152, 0.8805, 0.4274], ["P", 0.8617, 0.6502, 0.4325], ["In", 0.0009, 0.2531, 0.3841], ["In", 0.2397, 0.9926, 0.3791], ["In", 0.0017, 0.7538, 0.3828], ["In", 0.2381, 0.4884, 0.3826], ["In", 0.4933, 0.2454, 0.3778], ["In", 0.7518, 0.0018, 0.3811], ["In", 0.4978, 0.7495, 0.3783], ["In", 0.7611, 0.5116, 0.3793], ["P", 0.125, 0.125, 0.332], ["P", 0.375, 0.375, 0.332], ["P", 0.125, 0.625, 0.332], ["P", 0.375, 0.875, 0.332], ["P", 0.625, 0.125, 0.332], ["P", 0.875, 0.375, 0.332], ["P", 0.625, 0.625, 0.332], ["P", 0.875, 0.875, 0.332], ["In", 0.0, 0.0, 0.2846], ["In", 0.25, 0.25, 0.2846], ["In", 0.0, 0.5, 0.2846], ["In", 0.25, 0.75, 0.2846], ["In", 0.5, 0.0, 0.2846], ["In", 0.75, 0.25, 0.2846], ["In", 0.5, 0.5, 0.2846], ["In", 0.75, 0.75, 0.2846], ["P", 0.125, 0.375, 0.2372], ["P", 0.375, 0.125, 0.2372], ["P", 0.125, 0.875, 0.2372], ["P", 0.375, 0.625, 0.2372], ["P", 0.625, 0.375, 0.2372], ["P", 0.875, 0.125, 0.2372], ["P", 0.625, 0.875, 0.2372], ["P", 0.875, 0.625, 0.2372], ["In", 0.0, 0.25, 0.1897], ["In", 0.25, 0.0, 0.1897], ["In", 0.0, 0.75, 0.1897], ["In", 0.25, 0.5, 0.1897], ["In", 0.5, 0.25, 0.1897], ["In", 0.75, 0.0, 0.1897], ["In", 0.5, 0.75, 0.1897], ["In", 0.75, 0.5, 0.1897], ["P", 0.125, 0.125, 0.1423], ["P", 0.375, 0.375, 0.1423], ["P", 0.125, 0.625, 0.1423], ["P", 0.375, 0.875, 0.1423], ["P", 0.625, 0.125, 0.1423], ["P", 0.875, 0.375, 0.1423], ["P", 0.625, 0.625, 0.1423], ["P", 0.875, 0.875, 0.1423], ["In", 0.0064, 0.9992, 0.0932], ["In", 0.2481, 0.249, 0.0935], ["In", 0.0009, 0.4969, 0.0942], ["In", 0.2564, 0.7464, 0.0937], ["In", 0.5015, 0.9948, 0.0953], ["In", 0.7595, 0.2431, 0.0941], ["In", 0.5107, 0.491, 0.0949], ["In", 0.755, 0.7443, 0.0939], ["P", 0.1215, 0.3717, 0.044], ["P", 0.3723, 0.1165, 0.0451], ["P", 0.1355, 0.8735, 0.0428], ["P", 0.393, 0.623, 0.0485], ["P", 0.635, 0.3668, 0.0446], ["P", 0.8996, 0.1376, 0.0455], ["P", 0.6275, 0.8709, 0.0489], ["P", 0.8699, 0.6102, 0.0449], ["In", 0.9833, 0.2924, 0.9854], ["In", 0.2798, 0.9745, 0.9935], ["In", 0.0144, 0.7285, 0.0045], ["In", 0.2577, 0.501, 0.0068], ["In", 0.5345, 0.2035, 0.0058], ["In", 0.7722, 0.9947, 0.0109], ["In", 0.5154, 0.7431, 0.9965], ["In", 0.7514, 0.4849, 0.9874], ["O", 0.373, 0.8919, 0.7057], ["Hf", 0.1512, 0.7125, 0.8071], ["O", 0.7909, 0.6638, 0.6754], ["Hf", 0.1107, 0.2179, 0.8014], ["O", 0.0262, 0.1589, 0.8593], ["Hf", 0.8978, 0.4308, 0.6789], ["O", 0.6289, 0.1786, 0.5116], ["O", 0.3152, 0.5601, 0.8644], ["O", 0.4057, 0.775, 0.8503], ["O", 0.3091, 0.6436, 0.5386], ["O", 0.3449, 0.2895, 0.5248], ["O", 0.5047, 0.9774, 0.8883], ["O", 0.7626, 0.1734, 0.7877], ["Hf", 0.8289, 0.6173, 0.6106], ["O", 0.2498, 0.6765, 0.6892], ["Hf", 0.544, 0.4605, 0.751], ["O", 0.7193, 0.9159, 0.5344], ["Hf", 0.5044, 0.2789, 0.5373], ["O", 0.7239, 0.2897, 0.863], ["Hf", 0.0306, 0.835, 0.8958], ["O", 0.4736, 0.7184, 0.6792], ["Hf", 0.3051, 0.6436, 0.5987], ["Hf", 0.1064, 0.6077, 0.6664], ["Hf", 0.3568, 0.7303, 0.7302], ["Hf", 0.0486, 0.7746, 0.5606], ["O", 0.6339, 0.6223, 0.9661], ["O", 0.8513, 0.8595, 0.8966], ["Hf", 0.0068, 0.9305, 0.6733], ["Hf", 0.5899, 0.4495, 0.633], ["Hf", 0.3903, 0.8529, 0.9085], ["Hf", 0.2384, 0.6332, 0.9188], ["O", 0.7162, 0.789, 0.8318], ["O", 0.6357, 0.8545, 0.6663], ["O", 0.1335, 0.1111, 0.5177], ["O", 0.3424, 0.4772, 0.945], ["O", 0.5464, 0.4267, 0.5082], ["O", 0.9725, 0.5584, 0.7174], ["Hf", 0.1468, 0.2093, 0.6864], ["O", 0.2514, 0.2797, 0.6447], ["O", 0.9, 0.5026, 0.8471], ["O", 0.7636, 0.4327, 0.6433], ["Hf", 0.3507, 0.9259, 0.558], ["Hf", 0.8538, 0.9489, 0.5823], ["O", 0.4311, 0.5311, 0.6251], ["O", 0.0298, 0.7644, 0.7699], ["O", 0.5109, 0.204, 0.9375], ["O", 0.6581, 0.0067, 0.7372], ["O", 0.1776, 0.0603, 0.7962], ["O", 0.2118, 0.3572, 0.8224], ["O", 0.0653, 0.9726, 0.9267], ["Hf", 0.7025, 0.2313, 0.9273], ["O", 0.5097, 0.9253, 0.588], ["O", 0.768, 0.1672, 0.6936], ["O", 0.2943, 0.6217, 0.7812], ["O", 0.7535, 0.085, 0.8886], ["O", 0.8829, 0.7659, 0.5898], ["O", 0.8485, 0.9565, 0.653], ["O", 0.2892, 0.1122, 0.6955], ["Hf", 0.6958, 0.0291, 0.6696], ["O", 0.4137, 0.8753, 0.9737], ["Hf", 0.4288, 0.1302, 0.8927], ["Hf", 0.7498, 0.913, 0.7784], ["O", 0.3856, 0.4509, 0.7242], ["O", 0.6619, 0.4867, 0.8031], ["O", 0.9568, 0.307, 0.8001], ["O", 0.4164, 0.6812, 0.9319], ["O", 0.8046, 0.402, 0.5009], ["O", 0.8535, 0.2511, 0.9445], ["O", 0.2234, 0.8027, 0.9127], ["O", 0.5045, 0.1706, 0.5883], ["O", 0.6452, 0.6264, 0.4979], ["Hf", 0.1406, 0.1131, 0.9076], ["Hf", 0.5748, 0.353, 0.8367], ["Hf", 0.634, 0.6994, 0.6995], ["O", 0.8007, 0.6205, 0.8993], ["Hf", 0.8496, 0.162, 0.8422], ["O", 0.663, 0.5845, 0.5959], ["O", 0.6151, 0.3707, 0.5777], ["O", 0.9474, 0.0808, 0.5683], ["O", 0.5097, 0.652, 0.7612], ["Hf", 0.3235, 0.4309, 0.6624], ["O", 0.3587, 0.8549, 0.4981], ["O", 0.0929, 0.6677, 0.8705], ["O", 0.8768, 0.9927, 0.8162], ["O", 0.1784, 0.4661, 0.7033], ["O", 0.5174, 0.1884, 0.8408], ["O", 0.6411, 0.834, 0.9275], ["O", 0.2999, 0.0237, 0.9226], ["Hf", 0.3993, 0.1624, 0.6387], ["Hf", 0.8962, 0.7177, 0.7285], ["O", 0.5724, 0.5866, 0.868], ["O", 0.2921, 0.0602, 0.5981], ["O", 0.9191, 0.464, 0.9572], ["O", 0.1631, 0.6292, 0.9767], ["O", 0.0754, 0.6648, 0.5116], ["O", 0.1748, 0.8979, 0.5515], ["O", 0.7266, 0.7687, 0.745], ["Hf", 0.9411, 0.4792, 0.7841], ["O", 0.4497, 0.0415, 0.5229], ["Hf", 0.286, 0.9972, 0.7456], ["O", 0.8554, 0.562, 0.5496], ["O", 0.4229, 0.0658, 0.7712], ["O", 0.1003, 0.54, 0.7885], ["Hf", 0.9728, 0.5458, 0.9044], ["O", 0.1815, 0.2808, 0.7471], ["O", 0.3506, 0.8072, 0.609], ["O", 0.972, 0.7048, 0.9381], ["O", 0.6753, 0.1191, 0.9788], ["O", 0.0304, 0.9096, 0.6088], ["O", 0.4701, 0.3233, 0.6537], ["O", 0.5711, 0.2965, 0.7701], ["O", 0.0124, 0.7598, 0.6804], ["O", 0.2771, 0.2177, 0.8841], ["Hf", 0.4394, 0.6278, 0.8248], ["O", 0.7133, 0.0504, 0.6034], ["Hf", 0.5739, 0.1192, 0.7805], ["Hf", 0.0299, 0.9529, 0.781], ["O", 0.461, 0.3867, 0.8846], ["Hf", 0.8652, 0.225, 0.7394], ["O", 0.9454, 0.8858, 0.5246], ["O", 0.4393, 0.4538, 0.8046], ["O", 0.137, 0.6984, 0.6079], ["O", 0.833, 0.3957, 0.7386], ["O", 0.847, 0.6235, 0.7836], ["Hf", 0.6863, 0.9269, 0.8765], ["O", 0.2127, 0.5123, 0.6252], ["O", 0.8969, 0.9051, 0.7366], ["O", 0.8498, 0.8417, 0.9898], ["Hf", 0.4702, 0.8768, 0.651], ["O", 0.0852, 0.8701, 0.8365], ["Hf", 0.2783, 0.394, 0.8818], ["Hf", 0.745, 0.6148, 0.8377], ["O", 0.9683, 0.5347, 0.6339], ["O", 0.5138, 0.0499, 0.6629], ["Hf", 0.5148, 0.5233, 0.9247], ["O", 0.1359, 0.4707, 0.9062], ["O", 0.1164, 0.9627, 0.7227], ["O", 0.6072, 0.5241, 0.6958], ["O", 0.642, 0.4033, 0.9401], ["O", 0.1132, 0.2093, 0.954], ["O", 0.2584, 0.8305, 0.7729], ["O", 0.9957, 0.1257, 0.7594], ["Hf", 0.7828, 0.7532, 0.9416], ["Hf", 0.1112, 0.0474, 0.5823], ["O", 0.0819, 0.0876, 0.6483], ["Hf", 0.6918, 0.4945, 0.5371], ["O", 0.6375, 0.9927, 0.8183], ["Hf", 0.2423, 0.4498, 0.7648], ["Hf", 0.6043, 0.037, 0.5543], ["O", 0.9844, 0.2872, 0.6889]]}, "definitions": "The barrier for holes is the channel's valence edge less the insulator's, and that for electrons is the insulator's conduction edge less the channel's. By our own rule, the glass's valence edge passes over one filled level for every 20 anions, which in oxides usually puts it 0.2 to 0.7 eV under the highest, and with nitrogen can put it further. Its conduction edge passes over up to as many empty levels that are spread over fewer than ten atoms.", "run_times": ["r²SCAN and HSE06 on the channel's crystal in our DFT code (8 atoms): 28 s on 16 vCPUs (AMD EPYC).", "melt, quench and vibrations of the glass with PET-MAD, 6 runs (99 atoms): 858 to 1,550 s each on 4 vCPUs (AMD EPYC, Intel Xeon).", "r²SCAN relaxation of the glass in our DFT code, 6 runs (99 atoms): 121 to 575 s each on 16 vCPUs (AMD EPYC, Intel Xeon).", "levels of the glass in our DFT code, once with HSE06 and twice with dielectric-dependent PBE0, 6 runs (99 atoms): 457 to 883 s each on 16 vCPUs (AMD EPYC, Intel Xeon).", "melt and quench of the insulator on the channel with PET-MAD, 10 runs (238 atoms): 680 to 1,506 s each on 16 vCPUs (AMD EPYC, Intel Xeon).", "r²SCAN relaxation of the stack in our DFT code, 10 runs (238 atoms): 224 to 832 s each on 16 vCPUs (AMD EPYC, Intel Xeon)."]}